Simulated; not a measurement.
{"formula": "MgPd6Sb2", "space_group": "P-62m", "property": "Mössbauer parameters", "of": {"nucleus": "121Sb"}, "method": {"name": "r²SCAN", "program": "dft", "known_error": "In our tests its isomer shifts missed 16 measured ones by 0.5 mm/s on average, and its quadrupole couplings missed 83 measured ones of various elements, three of them Sb's, by 10% in the median."}, "notes": ["The parameters are for atoms at rest. Velocities are for the γ ray of 37.13 keV. The coupling is eQVzz, for the ground level's tabulated quadrupole moment Q of −543 mb (Stone, IAEA, INDC(NDS)-0833, 2021).", "The isomer shift is against InSb, from the density at the nucleus by a straight line that is fitted to the measured shifts of 16 sites. In our tests that line put InSb itself at +0.47 mm/s, and not at zero. How well it ranks similar crystals hasn't been tested.", "Spin–orbit coupling is left out, which can move the gradients at and beside Sb. In our tests it moved some heavy elements' by next to nothing, and Bi's in Bi₂Se₃ by over half."], "values": {"sites": {"Sb": {"isomer_shift_mm_per_s": 0.93, "quadrupole_coupling_mm_per_s": -7.74, "Vzz_1e21_V_per_m2": 17.7, "asymmetry": 0, "Vzz_axis": "along c"}}}, "structure": {"cell": {"a": 7.349, "c": 3.196}, "sites": [["Mg", "1a", 0, 0, 0], ["Pd", "3f", 0.3712, 0, 0], ["Pd", "3g", 0.7122, 0, 0.5], ["Sb", "2d", "1/3", "2/3", 0.5]], "relaxed_in": "r²SCAN", "starting_structure": "a calculated one from the Alexandria database"}, "ground_state": {"method": "r²SCAN", "program": "dft", "energy_above_hull_meV_per_atom": 62, "magnetic_order": "none"}, "notes_on_the_results": {"notes": ["By Löwdin's projections, Sb's valence shell holds 1.58 s and 3.31 p electrons, of which the p orbital along the axis of Vzz holds 1.00 electrons, and the two across it 1.16 each on average. These counts move charge from anions to cations, so they compare only between sites with like neighbours, and to about 0.03 electron. In our tests an imbalance of under 0.2 electron followed the gradient poorly. In a few test crystals an s electron was worth about −19 mm/s of shift, and a p electron +1."]}, "run_times": {"this_property": ["r²SCAN single point with electric field gradients (9 atoms, 3,146 k-points): 12 s on 16 vCPUs (AMD EPYC).", "r²SCAN single point with electric field gradients (9 atoms, 1,620 k-points): 50 s on 4 vCPUs (Intel Xeon).", "r²SCAN single point (9 atoms, 784 k-points): 52 s on 4 vCPUs (Intel Xeon).", "Together these used 10 vCPU-minutes."]}}